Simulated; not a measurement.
{"fragment": "AlClI2", "formula": "AlClI2", "face": "NiAl(110)", "about": "Part of a network of reactions for the thermal atomic layer deposition of NiAl on itself. The slab was cut from the crystal at rev-vdW-DF2's lattice (a = 2.881 Å), and is 6.2 Å thick, with its lowest 50% of atoms held and Al and Ni outermost. In rev-vdW-DF2 it had the lowest surface energy of 8 endings of 5 low-index faces that aren't polar, each in its smallest cell, at chemical potentials midway between those of the film's equilibria with its two neighbouring solids. In rev-vdW-DF2's tests of this slab with Cl, CO and an adatom, a finer k-mesh than the energies' moved an energy of adsorption by up to 0.02 eV (1.2%), a wider cell (where the site was the same) by 0.01 eV (1.1%), and more held layers by 0.04 eV (2.9%), where the percentages are of those energies' mean size.", "method": "Plane-wave PAW DFT. rev-vdW-DF2 made the structures and vibrations, from starts that learned potentials proposed, and r²SCAN+rVV10, optB88-vdW and RPBE are single points on those structures. optB88-vdW is close kin to rev-vdW-DF2, so their agreement shows little, and RPBE has no dispersion, so it binds large fragments too weakly. A star marks what is adsorbed. Each fragment is alone in its cell on a clean face, where a film that grows is crowded and rough. Energies are electronic, with no zero-point energy unless they say so. The slab is Al32Ni32, with its lowest 32 atoms held, in a cell of 0.94 nm² by 22.5 Å, with a dipole correction. Its k-mesh is 2×2 shifted for structures and 3×3 for energies, which are extrapolated from a Gaussian smearing of 0.2 eV. Each energy had a search for lower electronic states. rev-vdW-DF2's also tested for a magnet, and the other methods have spin only where it found one. Free molecules and solids were relaxed in rev-vdW-DF2 too, in cells and meshes of their own, and each method has one cutoff for them and the slab. Atoms count as bonded within 1.22 times the sum of their covalent radii plus 0.1 Å, and hollows of different stacking aren't told apart. Wavenumbers are with the slab held still, so by the reduced mass the stretch of a bond to one of its atoms is too low, by up to about half where that atom is much the lighter.", "search": "The learned potential PET-MAD relaxed 112 starts, which were made by docking it at random sites. It then tried 64 changes to the lowest. Another learned potential relaxed 144 more starts. DFT relaxed 6 of the proposed structures.", "known_errors": ["Against 9 binding energies of H, O and small molecules on Ru, Rh and Ir, derived from measurements, the mean absolute error was 0.33 eV (29% of the mean size) in rev-vdW-DF2, 0.49 (43%) in r²SCAN+rVV10, 0.33 (29%) in optB88-vdW and 0.29 (25%) in RPBE. In rev-vdW-DF2, all of them were too strong. RPBE's error is mostly that of NH₃ and two alkanes, which it binds too weakly or not at all. In rev-vdW-DF2, 7 differences between them of over 0.2 eV (0.61 on average) were 25% off, and 100% had the right sign. So rev-vdW-DF2 missed our pass mark (0.2 eV and 25%, with differences under 50% off and 85% right in sign). Trends between faces are barely tested. No measured case had a halogen, a precursor or a large ligand, or was on Mo or a compound.", "In all 26 whole reactions that were checked against tabulated enthalpies (of metal halides, carbonyls and RuO₄), all four methods put the way from the gaseous precursor to the film too far uphill, by a mean 1.6 to 1.9 eV a molecule (47% to 57% of the mean size). Their spread doesn't show this error, and how it's shared among the steps is unknown.", "A random 75 early fragments were searched again, about three times as hard and from another seed. In rev-vdW-DF2 that found a state over 0.1 eV lower (3% of a mean formation energy) in 6 of them, by at most 0.8 eV. The larger ones among them had had about 50 to 65 starts on PET-MAD, where later ones have 112."], "first_starts_that_became_something_else_on_PET-MAD": {"AlClI* + I*": 50, "AlCl* + 2 I*": 5, "AlI* + Cl* + I*": 2, "AlI2* + Cl*": 2}, "adsorption_energy_eV": {"reaction": "AlClI2(g) → AlClI2*", "rev-vdW-DF2": -1.94, "r²SCAN+rVV10": -2.09, "optB88-vdW": -1.94, "RPBE": -0.8, "range": "1.29 eV, 76% of their mean size (0.15 eV without RPBE)", "signs": "agree"}, "formation_energy_eV": {"reaction": "Al(solid) + HCl(g) + 2 HI(g) → AlClI2* + 1.5 H2(g)", "rev-vdW-DF2": -4.74, "r²SCAN+rVV10": -5.01, "optB88-vdW": -5.0, "RPBE": -3.54, "range": "1.47 eV, 32% of their mean size (0.27 eV without RPBE)", "signs": "agree"}, "desorption": {"about": "Whole, by detailed balance with an ideal gas, assuming that every collision sticks with no barrier, on 15 sites a nm². It may react sooner. The adsorbate's atoms vibrate harmonically on a rigid slab, with imaginary modes and those under 50 cm⁻¹ raised to that, which understates the entropy of what is loosely bound.", "°C": [200, 300, 400], "rev-vdW-DF2_zero_point_change_on_adsorbing_eV": 0.01, "free_energy_of_adsorption_at_10_Pa_eV": {"rev-vdW-DF2": [-0.6, -0.34, -0.08], "r²SCAN+rVV10": [-0.75, -0.49, -0.23], "optB88-vdW": [-0.61, -0.34, -0.08], "RPBE": [0.54, 0.8, 1.06]}, "log10_rate_constant_per_s": {"rev-vdW-DF2": [-2.8, 0.6, 3.0], "r²SCAN+rVV10": [-4.4, -0.7, 1.9], "optB88-vdW": [-2.8, 0.6, 3.0], "RPBE": [9.4, 10.7, 11.6], "range": [13.8, 11.4, 9.7], "range_without_RPBE": [1.6, 1.3, 1.1]}}, "in_rev-vdW-DF2": {"bonded": "Al to 2 Al and 1 Ni; Cl to 1 Al; I to 1 Al; I to 1 Ni", "bonds_to_the_slab_Å": {"Al1–Ni(s)": [2.3], "Al1–Al(s)": [3.06, 3.13], "Cl2–Al(s)": [2.78], "I3–Al(s)": [3.08], "I4–Ni(s)": [2.81]}, "own_bonds_Å": {"Al1–Cl2": 2.2, "Al1–I3": 2.6, "Al1–I4": 2.69}, "bader_charge_e": -0.03, "bader_charges_e": {"Al1": 2.01, "Cl2": -0.83, "I3": -0.67, "I4": -0.54}, "work_function_eV": {"clean": 4.89, "with_it": 5.04}, "d_band_centre_of_the_bonded_atoms_when_clean_eV": -1.53, "largest_move_of_a_slab_atom_Å": 0.13, "wavenumbers_cm-1": "18 22 31 42 52 73 83 92 151 245 316 416", "poses_and_their_eV_above_it_on_the_structures_mesh": [["Al to 2 Al and 1 Ni; Cl to 1 Al; I to 1 Al; I to 1 Ni", 0.0], ["Al to 1 Al and 1 Ni; I to 1 Al and 1 Ni; I to 1 Ni", 0.03], ["Al to 1 Al and 1 Ni; I to 1 Ni; I to 1 Al and 1 Ni", 0.03]], "structure_Å": "Al1 0.00 0.00 2.05; Cl2 0.90 -1.84 2.87; I3 -2.32 0.37 3.17; I4 1.58 2.08 2.72; Al(s) -2.44 0.20 0.10; Al(s) 0.93 -2.18 0.11; Ni(s) 0.04 0.14 -0.24; Ni(s) 1.75 2.55 -0.05"}, "doubts": ["Some of these results are doubtful; see the notes after them."], "notes_on_the_results": {"doubts": ["It has a pose 0.20 eV lower in rev-vdW-DF2 that counts as broken, though its Al–I distance is only 3.44 Å, so its energy depends on where a bond is taken to end.", "In DFT 2 of its 6 starts didn't stay whole, and the lowest of those became AlClI* + I*, so this minimum may be a high and short-lived one, whose energy is no guide to how strongly the face binds it."]}, "run_times": ["a search for a fragment's poses with the learned potential PET-MAD (68 atoms): 359 s on 16 vCPUs (AMD EPYC).", "relaxations with a learned potential, and not DFT (68 atoms): 16 s on one shared H100.", "rev-vdW-DF2 relaxation of a slab, 7 runs (64 to 68 atoms): 23 to 147 s each on 16 vCPUs (AMD EPYC).", "rev-vdW-DF2 single point on a slab, with a search for lower electronic states, 4 runs (64 to 68 atoms): 11 to 331 s each on 16 vCPUs (AMD EPYC).", "r²SCAN+rVV10 single point on a slab, with a search for lower electronic states, 2 runs (64 to 68 atoms): 71 to 135 s each on 16 vCPUs (AMD EPYC).", "optB88-vdW single point on a slab, with a search for lower electronic states, 2 runs (64 to 68 atoms): 18 to 36 s each on 16 vCPUs (AMD EPYC).", "RPBE single point on a slab, with a search for lower electronic states, 2 runs (64 to 68 atoms): 17 to 31 s each on 16 vCPUs (AMD EPYC).", "rev-vdW-DF2 force constants of an adsorbate by finite differences in the DFT code (68 atoms): 282 s on 16 vCPUs (AMD EPYC)."]}